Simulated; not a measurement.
{"formula": "FeTa3S6", "space_group": "P6_322", "property": "Bader charges", "method": {"name": "r²SCAN, with Bader's analysis of the density", "program": "our DFT code", "known_error": "In our tests on over 100 crystals, our DFT code's and VASP's mean charges of an element differed by 0.01 e in the median, and by about 0.3 e at most, in perchlorates, where our DFT code's match a calculation with all the electrons."}, "notes": ["A Bader charge is not an oxidation state: in a salt it's usually smaller, and in an alloy it also counts how the atoms share the space.", "Our own script averages the atoms' charges, and gives any maximum of the density on a bond between two like atoms of a non-metal or metalloid to those atoms.", "Electrons between the atoms, as in an electride, count as an atom's unless the density has a maximum there.", "The values leave out spin–orbit coupling.", "The remaining notes are on the crystal's structure and ground state.", "Without a U, r²SCAN can turn an insulating sulfide or selenide with moments into a metal, as r²SCAN did GaV₄S₈ in our tests, though most such metals had no gap in HSE06 either.", "r²SCAN can give a metal moments that are too large, or that the real one lacks, and can choose the wrong order."], "caution": "The crystal's structure or ground state is in some doubt; see the notes after the results.", "values": {"mean_charges_e": {"Fe": 1.09, "Ta": 1.71, "S": -1.04}, "mean_basin_volumes_Å3": {"Fe": 10.6, "Ta": 13.0, "S": 21.3}}, "structure": {"cell": {"a": 5.775, "c": 12.308}, "sites": [["Fe", "2c", "1/3", "2/3", 0.25], ["Ta", "2a", 0, 0, 0], ["Ta", "4f", "1/3", "2/3", 0.5018], ["S", "12i", 0, 0.3323, 0.3734]], "relaxed_in": "r²SCAN", "starting_structure": "a calculated one from the Materials Project"}, "ground_state": {"method": "r²SCAN", "program": "our DFT code", "energy_above_hull_meV_per_atom": 0, "magnetic_order": "ferromagnetic", "kind_of_order_is_decided_in_this_method": false}, "notes_on_the_results": {"notes": ["The remaining notes are on the crystal's structure and ground state.", "The magnetic order is undecided, since the lowest states are too close to rank with confidence.", "A distortion to a lower symmetry shifts atoms by up to 0.01 Å, which is averaged out in the structure that is given."]}, "run_times": {"this_property": ["Our DFT code, r²SCAN single point with Bader charges (20 atoms, 288 k-points, spin-polarised): 2.0 min on 16 vCPUs (AMD EPYC)."]}}